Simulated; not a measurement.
{"material": "amorphous Zn₄₉In₃₈Ge₁₃ oxide", "family": "amorphous oxide semiconductors", "design": {"base": "Zn", "second": "In", "second_percent": 38, "third": "Ge", "third_percent": 13, "fourth": null, "fourth_percent": 0}, "nominal_atomic_percent": {"Ge": 5.6, "In": 16.38, "O": 56.9, "Zn": 21.12}, "method": "One cell of this glass, which learned potentials quenched from the melt and DFT then relaxed. One cell's values scatter about the glass's. Springs kept the hot anions from pairing. So fast a quench leaves more disorder than a real glass has, and the composition may really crystallise or unmix. VASP then calculated the cells in r²SCAN+rVV10 at one k-point, without spin. A cell counts as relaxed if no force is over 0.15 eV/Å. A learned potential proposes how the ions follow a strain or a field, and directions in which it slides are pinned. That can leave one cell's modulus a fifth too high. The moduli are Voigt's averages, an upper bound. Neighbours are counted within 1.32 times the cation's usual distance to its three nearest anions, and their means are over the cations. The mean bond length averages each kind of bond's median. The formation energy is from the elements' crystals and molecules, whose runs had their own cutoff and k-meshes, with no correction. The electrons' responses are plain r²SCAN's. The spectrum is of independent electrons on a finer mesh, with the empty bands raised by HSE06's shift. Tauc's line is fitted where α is 30,000 to 200,000 per cm, and no gap is given where it ends well below the cells' lowest transitions. The index is at 633 nm, from ε∞ in a finite field, with that spectrum's dispersion.", "check_against_measurements": {"summary": "Against measurements on dense films and bulk glasses of oxides and oxynitrides, this method's mean error, and its root-mean-square error in a change, were: density 1% low and 5% (45 cases); Young's modulus 18% low and 21% (29 cases); index 1% high and 3% (34 cases); dielectric constant κ 3% low and 37% (76 cases); Tauc gap 13% low and 23% (31 cases, and 1 with no value). Over amorphous materials of all sorts, they were 1% high and 2% for 50 bond lengths, and 1% high and 13% for 53 coordination numbers. No formation energy or thermal conductivity was compared.", "properties": {"density": {"bar": "met", "least_change_taken_as_resolved": "12%"}, "Young's modulus": {"bar": "missed, with an error in a change of 21% (23% among films), against a bar of 11% and 64% for predicting no change", "least_change_taken_as_resolved": "26%"}, "refractive index": {"bar": "missed, with an error in a change of 4.1% among films, against a bar of 3.5% and 19% for predicting no change", "least_change_taken_as_resolved": "7%"}, "dielectric constant κ": {"bar": "missed, with an error in a change of 37% (45% among films), against a bar of 15% and 90% for predicting no change", "least_change_taken_as_resolved": "57%"}, "mean bond length": {"bar": "missed, with an error in a change of 2.7% among films, against a bar of 2% and 22% for predicting no change", "least_change_taken_as_resolved": "4%"}, "mean coordination number": {"bar": "missed, with an error in a change of 13% (15% among films), against a bar of 10% and 69% for predicting no change", "least_change_taken_as_resolved": "17%"}}}, "atoms_in_the_cell": {"Ge": 5, "In": 16, "O": 55, "Zn": 21}, "density_g_per_cm3": 5.918, "youngs_modulus_gpa": 98.767, "mean_coordination": 4.667, "mean_bond_length_angstrom": 2.056, "formation_energy_ev_per_atom": -1.677, "bulk_modulus_gpa": 102.975, "shear_modulus_gpa": 36.85, "failures": [], "structure_from_the_learned_potential": {"cubic_cell_side_angstrom": 10.798, "positions_angstrom": {"Ge": [[9.567, 4.314, 4.847], [5.743, 1.16, 4.468], [1.942, 5.044, 8.262], [10.061, 9.285, 8.591], [3.358, 10.61, 7.307]], "In": [[9.504, 1.177, 6.421], [5.184, 4.102, 9.945], [7.69, 7.061, 9.632], [9.593, 7.308, 5.721], [2.114, 2.582, 4.298], [7.58, 4.795, 1.987], [6.606, 7.803, 1.936], [7.236, 1.492, 8.841], [5.179, 6.287, 7.532], [1.574, 0.574, 1.585], [7.048, 9.359, 6.522], [10.48, 6.121, 0.19], [4.648, 2.332, 1.802], [5.087, 9.076, 9.171], [0.818, 9.987, 4.829], [2.169, 3.934, 0.533]], "O": [[6.547, 7.978, 7.989], [3.989, 0.984, 4.13], [8.607, 5.425, 3.84], [0.79, 2.249, 0.368], [5.867, 2.436, 5.607], [8.387, 1.031, 10.636], [5.001, 8.649, 2.987], [0.188, 7.527, 1.638], [2.22, 9.6, 6.418], [0.564, 4.85, 1.582], [1.625, 5.609, 9.926], [3.736, 2.698, 10.588], [2.937, 8.398, 0.591], [8.996, 8.876, 9.992], [0.79, 1.316, 5.78], [9.41, 5.87, 9.297], [3.129, 10.291, 9.095], [5.861, 2.938, 8.309], [6.286, 3.417, 0.89], [5.965, 5.952, 2.921], [2.864, 3.751, 5.778], [4.951, 9.961, 7.131], [3.666, 4.644, 8.225], [3.648, 0.51, 1.287], [8.102, 9.397, 1.969], [6.582, 10.454, 4.736], [0.813, 3.682, 8.22], [0.764, 1.669, 3.09], [7.692, 7.956, 4.945], [3.18, 3.552, 2.606], [10.394, 0.221, 8.409], [1.987, 9.807, 3.112], [7.802, 0.294, 7.284], [0.765, 8.4, 8.792], [1.477, 6.151, 6.996], [3.272, 1.534, 7.379], [6.159, 5.737, 9.314], [8.162, 6.51, 0.966], [8.712, 2.78, 7.882], [3.907, 6.946, 5.953], [8.824, 3.193, 2.067], [6.351, 5.157, 6.228], [0.335, 10.259, 0.375], [9.184, 8.596, 7.257], [0.424, 4.382, 4.247], [6.315, 8.411, 10.768], [8.77, 2.821, 5.197], [6.282, 1.475, 2.779], [0.39, 7.751, 4.566], [2.711, 6.496, 3.427], [3.737, 7.518, 8.688], [9.603, 10.367, 4.963], [5.864, 0.178, 9.888], [9.499, 5.308, 6.336], [3.926, 5.28, 0.586]], "Zn": [[1.775, 9.266, 10.173], [9.7, 4.408, 8.107], [2.247, 7.888, 7.4], [4.304, 7.673, 4.353], [0.603, 6.16, 3.232], [10.664, 3.072, 2.115], [8.195, 9.775, 3.842], [6.918, 6.123, 4.732], [7.453, 10.076, 0.081], [2.529, 5.626, 5.346], [3.308, 6.802, 10.443], [3.962, 10.214, 2.893], [4.449, 3.082, 6.853], [7.259, 3.484, 6.611], [4.063, 5.4, 2.514], [4.037, 0.889, 10.105], [2.053, 8.054, 2.232], [10.336, 1.105, 10.175], [1.548, 2.323, 7.173], [9.832, 8.984, 1.139], [7.654, 1.892, 1.404]]}}, "structure_relaxed_by_dft": {"cubic_cell_side_angstrom": 10.771, "positions_angstrom": {"Ge": [[9.568, 4.298, 4.842], [5.725, 1.166, 4.454], [1.923, 5.044, 8.255], [10.038, 9.251, 8.566], [3.347, 10.587, 7.275]], "In": [[9.493, 1.166, 6.413], [5.166, 4.095, 9.92], [7.667, 7.048, 9.607], [9.579, 7.283, 5.706], [2.106, 2.569, 4.283], [7.572, 4.776, 1.978], [6.6, 7.783, 1.947], [7.216, 1.491, 8.822], [5.158, 6.277, 7.51], [1.575, 0.567, 1.572], [7.029, 9.332, 6.504], [10.448, 6.126, 0.19], [4.629, 2.326, 1.787], [5.064, 9.056, 9.161], [0.823, 9.967, 4.805], [2.154, 3.935, 0.538]], "O": [[6.524, 7.958, 7.973], [3.964, 0.987, 4.121], [8.635, 5.425, 3.813], [0.798, 2.247, 0.353], [5.856, 2.485, 5.549], [8.377, 1.027, 10.601], [5.009, 8.618, 3.009], [0.199, 7.52, 1.631], [2.208, 9.573, 6.386], [0.529, 4.83, 1.587], [1.61, 5.62, 9.923], [3.713, 2.702, 10.553], [2.974, 8.404, 0.6], [8.972, 8.845, 9.973], [0.806, 1.313, 5.764], [9.376, 5.849, 9.282], [3.111, 10.253, 9.063], [5.853, 2.939, 8.282], [6.273, 3.408, 0.885], [5.967, 5.918, 2.915], [2.838, 3.729, 5.785], [4.942, 9.928, 7.105], [3.654, 4.649, 8.217], [3.644, 0.512, 1.27], [8.081, 9.39, 1.957], [6.573, 10.442, 4.739], [0.811, 3.665, 8.237], [0.751, 1.652, 3.078], [7.682, 7.94, 4.916], [3.158, 3.54, 2.606], [10.386, 0.214, 8.363], [1.99, 9.79, 3.093], [7.787, 0.285, 7.278], [0.76, 8.343, 8.767], [1.423, 6.133, 6.98], [3.29, 1.541, 7.386], [6.156, 5.712, 9.282], [8.152, 6.5, 0.971], [8.707, 2.754, 7.871], [3.848, 6.919, 5.959], [8.784, 3.162, 2.095], [6.337, 5.153, 6.215], [0.337, 10.238, 0.355], [9.147, 8.559, 7.238], [0.476, 4.39, 4.288], [6.281, 8.38, 10.755], [8.767, 2.798, 5.175], [6.255, 1.442, 2.752], [0.409, 7.735, 4.558], [2.7, 6.479, 3.421], [3.724, 7.497, 8.669], [9.588, 10.342, 4.949], [5.842, 0.188, 9.864], [9.458, 5.286, 6.335], [3.915, 5.265, 0.597]], "Zn": [[1.772, 9.213, 10.146], [9.675, 4.386, 8.109], [2.254, 7.855, 7.352], [4.244, 7.657, 4.357], [0.565, 6.146, 3.208], [10.621, 3.035, 2.079], [8.173, 9.768, 3.828], [6.918, 6.104, 4.717], [7.416, 10.053, 0.085], [2.441, 5.599, 5.319], [3.31, 6.792, 10.43], [3.977, 10.181, 2.863], [4.448, 3.097, 6.831], [7.254, 3.483, 6.599], [4.065, 5.382, 2.531], [3.999, 0.902, 10.049], [2.063, 8.029, 2.228], [10.325, 1.115, 10.117], [1.573, 2.35, 7.143], [9.813, 8.985, 1.143], [7.625, 1.865, 1.395]]}}, "run_times": ["melt and quench on the learned potential PET-MAD-S 1.6 (with VASP's single points, to correct its pressure), 6 runs (95 to 100 atoms): 3,331 to 4,448 s each on 16 vCPUs (AMD EPYC).", "r²SCAN+rVV10 relaxation in VASP, 6 runs (95 to 100 atoms): 1,450 to 4,209 s each on 16 vCPUs (AMD EPYC).", "r²SCAN response to a field in VASP, 4 runs (95 to 100 atoms): 1,517 to 4,004 s each on 16 vCPUs (AMD EPYC, Intel Xeon).", "r²SCAN+rVV10 force constants in VASP, 4 runs (95 to 100 atoms): 1,549 to 2,241 s each on 16 vCPUs (AMD EPYC, Intel Xeon).", "r²SCAN+rVV10 elastic constants in VASP, 5 runs (95 to 100 atoms): 2,785 to 3,572 s each on 16 vCPUs (AMD EPYC, Intel Xeon).", "HSE06 levels in VASP, 4 runs (95 to 100 atoms): 194 to 361 s each on 16 vCPUs (AMD EPYC, Intel Xeon).", "r²SCAN optical spectrum in VASP, 4 runs (95 to 100 atoms): 1,182 to 2,671 s each on 16 vCPUs (AMD EPYC, Intel Xeon).", "r²SCAN+rVV10 elastic constants in VASP, with no result: 3,963 s on 16 vCPUs (AMD EPYC)."]}